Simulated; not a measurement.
{"formula": "Na2HgAuBr6", "space_group": "P1", "property": "relaxed structure and formation energy", "method": {"name": "r²SCAN+rVV10", "program": "dft"}, "notes": ["A learned potential took the relaxation's first steps, and DFT finished it. No distortion of lower symmetry was looked for, except any that an order of spins or orbitals brings, so the crystal may be unstable against one.", "The values with spin–orbit coupling rest on a further run, with no atom moved and the spins started along c. All the others leave it out.", "The hull is built from a list of measured and predicted phases of these elements, in the same method. Most of those were relaxed by a learned potential and then loosely by DFT, which in a few left the potential's cell as it was.", "In our tests the cohesive energies of 22 transition metals missed by 0.4 eV per atom on average, and a compound carries its elements' errors in proportion.", "A label such as Na1 counts that element's sites, in the structure's order.", "The formation energy is relative to bcc Na, solid Hg, fcc Au and solid Br₂.", "Our list of phases has no other structure of this formula, so none was compared.", "Its gap is called direct or indirect in the zone of the magnetic cell, which is twice as large as the crystal's primitive cell and folds its bands.", "Without a U, the gap in r²SCAN+rVV10 of a compound with moments on an open d shell can be several times too narrow.", "r²SCAN+rVV10 can choose the wrong magnetic order, or give one to a crystal that really has none."], "values": {"formation_energy_eV_per_atom": -0.877, "energy_above_hull_meV_per_atom": 63, "cohesive_energy_eV_per_atom": 2.45, "band_gap_eV": 0.55, "gap_is_direct": false, "least_direct_gap_eV": 0.61, "density_g_per_cm3": 5.2, "volume_Å3_per_atom": 29.47, "magnetic_order": "antiferromagnetic", "kind_of_order_is_decided_in_this_method": true, "net_moment_μB_per_formula_unit": 0.0, "formation_energy_with_spin_orbit_eV_per_atom": -0.871, "band_gap_with_spin_orbit_eV": 0.53, "dimensions_of_bonding": 3, "is_polar": true, "nearest_neighbours_Å": {"Hg–Br": 2.51, "Au–Br": 2.57, "Na–Br": 2.87}, "neighbours": {"Na1 and Na2": "6 Br at 2.87 to 3.11 Å [NaBr₆ octahedron, angles 74 to 106°]", "Hg": "6 Br (2 at 2.51 to 2.53 and 4 at 3.01 to 3.17 Å, the nearest two 174° apart)", "Au": "6 Br (4 at 2.57 to 2.59 and 2 at 3.23 to 3.34 Å) [AuBr₄ square]", "Br1, Br2, Br4 and Br5": "1 Au at 2.57 to 2.59 Å, 2 Na at 2.87 to 3.11 Å and 1 Hg at 3.01 to 3.17 Å", "Br3 and Br6": "1 Hg at 2.51 to 2.53 Å, 2 Na at 2.90 to 3.10 Å and 1 Au at 3.23 to 3.34 Å"}, "shortest_distances_of_other_pairs_Å": {"Na–Au": 3.69, "Na–Hg": 3.72}, "lowest_mixture_of_other_formulas": [{"formula": "NaAuBr4", "space_group": "P2_1/c", "share_of_atoms": 0.4, "formation_energy_eV_per_atom": -0.743, "structure_is_from": "OQMD"}, {"formula": "HgBr2", "space_group": "Cmc2_1", "share_of_atoms": 0.3, "formation_energy_eV_per_atom": -0.542, "structure_is_from": "the Materials Project"}, {"formula": "NaBr", "space_group": "Fm-3m", "share_of_atoms": 0.267, "formation_energy_eV_per_atom": -1.8, "structure_is_from": "the Materials Project"}, {"formula": "Au", "share_of_atoms": 0.033}], "energy_above_that_mixture_meV_per_atom": 63}, "structure": {"cell": {"a": 6.877, "b": 7.128, "c": 7.522, "alpha": 68.42, "beta": 64.76, "gamma": 65.22}, "sites": [["Na", "1a", 0, 0, 0], ["Na", "1a", 0.4607, 0.5268, 0.5152], ["Hg", "1a", 0.1678, 0.1908, 0.4411], ["Au", "1a", 0.6562, 0.6813, 0.959], ["Br", "1a", 0.0158, 0.7868, 0.7247], ["Br", "1a", 0.2805, 0.603, 0.1908], ["Br", "1a", 0.391, 0.1076, 0.6697], ["Br", "1a", 0.5828, 0.9001, 0.2035], ["Br", "1a", 0.7414, 0.4171, 0.7578], ["Br", "1a", 0.9124, 0.2785, 0.2442]], "relaxed_in": "r²SCAN+rVV10", "before_relaxation": {"source": "a calculated one from the Alexandria database", "space_group": "P1", "cell": {"a": 7.077, "b": 7.37, "c": 7.676, "alpha": 69.51, "beta": 64.53, "gamma": 66.44}, "sites": [["Na", "1a", 0, 0, 0], ["Na", "1a", 0.4483, 0.5485, 0.5125], ["Hg", "1a", 0.1548, 0.2112, 0.4306], ["Au", "1a", 0.6543, 0.6936, 0.9513], ["Br", "1a", 0.0042, 0.8061, 0.7182], ["Br", "1a", 0.2841, 0.6157, 0.1805], ["Br", "1a", 0.3712, 0.135, 0.6533], ["Br", "1a", 0.5776, 0.909, 0.1956], ["Br", "1a", 0.7344, 0.439, 0.7479], ["Br", "1a", 0.9104, 0.2919, 0.2353]]}}, "notes_on_the_results": {"notes": ["Through its 6 Br, Na1 shares a face with 1 Hg, edges with 3 Au, and corners with 6 Na (Na–Br–Na 117 to 136°) and 3 Hg. Through its 6 Br, Na2 shares a face with 1 Au, edges with 3 Hg, and corners with 6 Na (Na–Br–Na 117 to 136°) and 3 Au. Through its 6 Br, Hg shares a face with 1 Na, edges with 3 Na, and corners with 3 Na and 6 Au. Through its 6 Br, Au shares a face with 1 Na, edges with 3 Na, and corners with 3 Na and 6 Hg."], "on_the_method": {"known_error": "On compounds with a large volume per atom in our tests, it missed measured formation enthalpies by 0.06 eV per atom and volumes by 1.7% on average. Its competing phases and elements may have used any of our builds. Put on one zero, their energies agreed within 0.13 meV per atom in nine of ten, but about one magnetic run in fifty ended in another state."}}, "run_times": {"relaxation_and_ground_state": ["The learned potential PET-MAD, first guess at the structure, which DFT may not use (10 atoms): 16 s on 4 vCPUs (Intel Xeon).", "r²SCAN+rVV10 single point, 17 runs: from 8 s (10 atoms, 36 k-points, spin-polarised) to 39 s (10 atoms, 192 k-points, spin-polarised) on 16 vCPUs (Intel Xeon), summing to 4.7 min.", "r²SCAN+rVV10 relaxation (10 atoms, 80 k-points, spin-polarised, 6 steps): 26 s on 16 vCPUs (Intel Xeon).", "r²SCAN+rVV10 single point with band energies, 4 runs (20 atoms, spin-polarised): from 25 s (24 k-points, bands at 15 k-points) to 1.9 min (72 k-points, bands at 146 k-points) on 16 vCPUs (Intel Xeon), summing to 4.9 min.", "r²SCAN+rVV10+SOC single point with band energies (20 atoms, 24 k-points, bands at 15 k-points): 49 s on 16 vCPUs (Intel Xeon).", "Together these used 2.9 vCPU-hours."]}}